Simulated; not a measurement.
{"formula": "PbGdCuS3", "space_group": "Cmcm", "property": "band gap", "method": {"name": "HSE06, without phonons or spin–orbit coupling, but for the values that name the coupling", "program": "dft", "known_error": "In our tests on 56 compounds of Tl, Pb or Bi, HSE06 without spin–orbit coupling missed the measured gap by 0.5 eV on average, and was usually too wide."}, "notes": ["Whether the gap is direct is judged in the zone of the magnetic cell, which is twice as large as the crystal's primitive cell and folds its bands.", "That is with the moments along c, and is only an estimate, since a magnet's band edges may be other states in the two methods.", "The remaining notes are on the crystal's structure and ground state.", "r²SCAN can choose the wrong magnetic order, or give one to a crystal that really has none."], "caution": "The crystal's structure or ground state is in some doubt; see the notes after the results.", "structure": {"cell": {"a": 3.937, "b": 12.998, "c": 10.36}, "sites": [["Pb", "4c", 0, 0.246, 0.25], ["Gd", "4a", 0, 0, 0], ["Cu", "4c", 0, 0.5291, 0.25], ["S", "4c", 0, 0.9243, 0.25], ["S", "8f", 0, 0.3624, 0.5727]], "relaxed_in": "r²SCAN", "starting_structure": "a calculated one, made by putting other elements into a structure from the Materials Project or the Crystallography Open Database and relaxing it with the learned potential PET-OMat"}, "values": {"band_gap_eV": 2.49, "gap_type": "indirect", "least_direct_gap_eV": 2.55, "band_gap_with_spin_orbit_eV": 2.11}, "ground_state": {"method": "r²SCAN", "program": "dft", "energy_above_hull_meV_per_atom": 1, "band_gap_eV": 1.88, "band_gap_with_spin_orbit_eV": 1.51, "magnetic_order": "antiferromagnetic"}, "notes_on_the_results": {"notes": ["The gap with spin–orbit coupling is HSE06's, less the 0.38 eV that the coupling takes from the gap in r²SCAN on this structure.", "The remaining notes are on the crystal's structure and ground state.", "The ground state's band edges weren't searched for again with spin–orbit coupling, so its gap with that may be too wide."]}, "run_times": {"this_property": ["HSE06 single point with band energies (24 atoms, 12 k-points, bands at 8 k-points, spin-polarised): 2.1 min on 16 vCPUs (Intel Xeon)."]}}